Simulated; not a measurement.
{"material": "amorphous SiO₂/largely crystalline HfO₂ with an oxide layer of 50% Ce and 50% Zr", "family": "dipole layers between amorphous silica and largely crystalline hafnia", "design": {"dopant": "Ce", "codopant": "Zr", "share": 50}, "added_cations_1e14_per_cm2": {"Ce": 3.63, "Zr": 3.63}, "method": "Learned potentials made this structure. NEP89 quenched the two films, and PET-MAD relaxed them, and then, with every mass set to 25 u, melted the middle of the stack at 5000 K, held it at 3200 K for 4.5 ps, cooled it to 1400 K in 9 ps and then to 100 K, and relaxed it. r²SCAN at 500 eV (PAW, Γ point, dipole correction) then relaxed it for up to 12 steps, towards 0.12 eV/Å. Atoms tagged 0 stayed where the potentials put them, and those tagged 2 moved as one body. The undoped stacks' and crystalline oxides' values were calculated beforehand in the DFT code, with the same PAW files. A threshold shift is the vacuum step of a blank, which is the same stack with a layer of HfO₂, less this stack's.", "check_against_measurements": "This method missed its check: for six elements, differences between mean shifts were 0.32 V off, where 0.25 was allowed and predicting no change gives 0.44. That supports a large change's direction, and not its size. The other quantities are unchecked. No measured shift was compared for Ce. No measured shift was compared for Zr.", "limits": "There is no silicon channel, gate metal or fixed charge, and the layer was put at the interface by hand. The potentials have no explicit long-range electrostatics. PET-MAD's energies favour large dipoles more than r²SCAN's do, so it probably exaggerates differences between layers. The slab's free faces can set its gap. The melt's height is fixed by an assumed volume for each oxide, which the added thickness mostly repeats.", "note": "This is one small glass. Its step scatters from glass to glass by 0.6 to 1.2 V, depending on the layer, so only the mean of many is a prediction. A state's shares are as the DFT code divides it among the atoms, and another division would give other shares.", "zero_of_the_shifts": "The blank only adds HfO₂ to HfO₂, which should shift nothing, yet its vacuum step lies 0.26 ± 0.05 V from that of the stack with no layer, for an unknown cause. So the zero of these shifts is unsure by about that much, and those from the blank were mostly more negative than the measured ones.", "threshold_shift_of_all_cells_V": {"mean": -0.404, "standard_error": 0.06, "cells": 124, "mean_from_the_stack_with_no_layer": -0.144}, "r2SCAN": {"vacuum_step_hafnia_less_silica_eV": -0.124, "slab_gap_eV": 0.931, "highest_filled_state_shares": {"O": 0.95, "Si": 0.0, "Hf": 0.04, "Zr": 0.0, "Ce": 0.0}, "lowest_empty_state_shares": {"O": 0.04, "Si": 0.0, "Hf": 0.0, "Zr": 0.0, "Ce": 0.95}, "threshold_shift_V": -1.734, "largest_force_left_eV_per_angstrom": 0.097, "dopants": {"Ce": {"effective_coordination_number": 4.46, "oxygen_bond_angstrom": 2.201, "share_of_its_oxygens_on_Si": 0.22, "share_of_its_oxygens_on_Hf": 0.78}, "Zr": {"effective_coordination_number": 5.24, "oxygen_bond_angstrom": 2.082, "share_of_its_oxygens_on_Si": 0.15, "share_of_its_oxygens_on_Hf": 0.85}}, "Si_O_Si_bridges": 45, "oxygens_on_one_Si": 6, "O_O_bonds": 0}, "structure_from_the_learned_potentials": {"cell_angstrom": [10.5, 10.5, 29.0], "elements": "O O Si O Si O O O O O Si Si O O O O O O O Si O O Si O O O O O Si O O O O Si O Si O Si O O Si O O O Si O O O Si O Si Si Si Si Si O O O O O O O O O Si Si Si Si O Si O Si Hf O O O Hf Hf O O O O O O Hf Hf O O O O O O O O O O O O O O O Hf Hf O O Hf Hf O O Hf Hf O O O Hf O O Hf Hf Hf O Hf O O O O O Hf O O Hf Hf O Hf O O O O Hf Hf O O Hf Hf Zr Ce O O O Ce O Zr O O Zr O Ce O O O Ce O Zr O O O O O", "tags": "000100110111100000111011001101010000010101100100101111111100111110000000112212212121222121111221222222112111122221221122112121122211211112121112111111111111111111111111", "positions_angstrom": [[3.497, 2.172, 6.195], [4.709, 10.22, 8.522], [0.591, 2.062, 8.557], [7.592, 2.638, 9.375], [2.102, 1.363, 6.205], [1.678, 7.81, 5.098], [0.557, 2.124, 10.2], [4.414, 0.652, 12.6], [9.574, 1.588, 8.214], [8.592, 0.266, 10.353], [6.974, 4.09, 9.682], [7.941, 5.446, 12.145], [5.667, 3.997, 10.627], [1.025, 2.388, 5.54], [9.637, 4.157, 6.288], [4.038, 8.484, 5.75], [7.383, 0.137, 8.164], [5.687, 0.768, 6.355], [4.22, 5.426, 12.426], [4.217, 4.401, 11.157], [10.255, 6.184, 10.133], [10.448, 8.305, 8.83], [4.573, 1.01, 9.451], [7.997, 4.977, 10.573], [1.365, 6.654, 7.478], [8.922, 6.267, 7.909], [8.212, 8.049, 10.027], [2.309, 7.661, 9.776], [2.509, 8.99, 5.856], [6.755, 9.58, 11.818], [2.26, 10.498, 5.33], [3.195, 0.949, 10.275], [4.19, 7.248, 8.126], [8.236, 1.189, 9.032], [9.948, 6.637, 5.563], [6.011, 10.142, 7.497], [7.526, 5.428, 5.868], [3.77, 6.916, 9.659], [5.747, 3.474, 6.27], [6.13, 0.315, 18.18], [4.978, 2.168, 6.81], [9.373, 8.972, 12.245], [0.803, 3.921, 12.105], [4.911, 2.234, 8.453], [9.001, 5.64, 6.417], [3.152, 1.743, 17.833], [5.216, 6.1, 6.23], [1.629, 1.094, 7.754], [0.476, 2.368, 11.829], [0.963, 3.523, 7.917], [5.112, 6.818, 12.36], [9.346, 7.169, 9.217], [5.98, 0.504, 11.994], [3.201, 1.48, 11.826], [8.28, 9.327, 11.123], [3.518, 3.069, 11.684], [3.467, 5.317, 9.992], [1.694, 1.399, 12.416], [6.573, 4.87, 8.323], [2.074, 9.091, 7.408], [6.942, 1.551, 12.72], [5.779, 1.061, 10.495], [9.579, 2.064, 12.694], [4.662, 7.632, 13.676], [8.091, 2.507, 13.304], [6.244, 4.941, 6.716], [4.938, 7.596, 6.758], [1.471, 7.997, 8.403], [6.199, 8.6, 7.03], [1.042, 6.544, 5.879], [1.518, 5.007, 5.595], [0.704, 3.779, 6.315], [0.528, 5.311, 16.583], [4.961, 5.461, 20.164], [6.492, 6.492, 22.087], [9.992, 3.969, 21.898], [6.364, 4.052, 19.523], [8.242, 5.377, 22.38], [8.238, 9.256, 23.833], [4.45, 0.043, 20.263], [6.492, 3.968, 21.896], [8.207, 4.658, 20.255], [2.992, 6.492, 22.089], [1.934, 1.956, 15.588], [4.742, 5.378, 22.379], [1.24, 0.129, 22.365], [8.245, 6.817, 23.9], [8.335, 0.203, 20.203], [9.991, 1.249, 22.079], [1.207, 5.239, 20.318], [7.717, 8.018, 19.762], [1.147, 2.39, 20.05], [2.723, 9.466, 17.942], [4.739, 9.257, 23.837], [4.742, 6.816, 23.902], [7.918, 2.396, 14.91], [6.489, 9.22, 21.884], [4.74, 4.003, 23.848], [9.992, 6.495, 22.078], [4.74, 1.561, 23.894], [9.992, 9.223, 21.882], [6.493, 7.967, 23.47], [3.022, 4.821, 19.527], [2.508, 9.148, 15.278], [2.992, 9.218, 21.883], [6.618, 1.35, 16.63], [10.123, 4.068, 19.72], [9.389, 6.459, 15.752], [4.362, 7.312, 16.328], [1.241, 5.377, 22.378], [9.992, 7.965, 23.464], [1.242, 4.003, 23.85], [1.241, 1.561, 23.896], [9.735, 5.444, 18.198], [2.992, 7.966, 23.47], [2.991, 1.244, 22.078], [1.7, 4.196, 17.922], [6.089, 8.138, 15.36], [9.992, 2.711, 23.477], [6.491, 2.71, 23.476], [1.537, 10.38, 20.21], [0.899, 9.032, 16.966], [8.24, 4.003, 23.852], [2.371, 5.02, 15.402], [2.99, 3.968, 21.894], [1.455, 7.127, 16.525], [6.515, 5.904, 15.321], [4.74, 0.128, 22.364], [1.237, 6.816, 23.9], [6.491, 1.244, 22.081], [10.215, 0.831, 19.492], [3.021, 1.557, 19.768], [8.241, 1.561, 23.898], [3.132, 8.784, 19.75], [6.847, 5.603, 18.223], [8.493, 0.672, 16.687], [9.968, 3.76, 15.877], [1.24, 9.256, 23.836], [3.17, 3.438, 16.515], [8.241, 0.131, 22.364], [3.029, 6.85, 19.101], [6.812, 3.071, 17.728], [6.576, 9.663, 19.718], [2.991, 2.71, 23.474], [2.805, 7.113, 15.008], [7.777, 4.658, 16.075], [9.457, 2.478, 18.749], [4.717, 7.445, 10.87], [4.349, 3.04, 19.843], [0.893, 5.996, 11.821], [1.225, 7.152, 13.569], [9.566, 8.007, 14.11], [10.321, 9.461, 15.304], [9.265, 6.184, 12.703], [8.49, 7.211, 18.236], [0.476, 0.455, 17.669], [3.544, 0.321, 16.085], [7.706, 8.389, 14.351], [7.768, 4.074, 13.011], [10.061, 8.415, 18.232], [10.144, 1.531, 15.915], [6.818, 7.953, 17.22], [5.088, 6.692, 18.121], [6.667, 6.425, 12.328], [5.609, 10.127, 15.576], [5.053, 8.285, 19.396], [4.219, 4.775, 17.741], [4.771, 2.277, 15.875]]}, "structure_after_r2SCAN": {"cell_angstrom": [10.5, 10.5, 29.0], "elements": "O O Si O Si O O O O O Si Si O O O O O O O Si O O Si O O O O O Si O O O O Si O Si O Si O O Si O O O Si O O O Si O Si Si Si Si Si O O O O O O O O O Si Si Si Si O Si O Si Hf O O O Hf Hf O O O O O O Hf Hf O O O O O O O O O O O O O O O Hf Hf O O Hf Hf O O Hf Hf O O O Hf O O Hf Hf Hf O Hf O O O O O Hf O O Hf Hf O Hf O O O O Hf Hf O O Hf Hf Zr Ce O O O Ce O Zr O O Zr O Ce O O O Ce O Zr O O O O O", "tags": "000100110111100000111011001101010000010101100100101111111100111110000000112212212121222121111221222222112111122221221122112121122211211112121112111111111111111111111111", "positions_angstrom": [[3.497, 2.172, 6.195], [4.709, 10.22, 8.522], [0.591, 2.062, 8.557], [7.601, 2.64, 9.359], [2.102, 1.363, 6.205], [1.678, 7.81, 5.098], [0.628, 2.093, 10.177], [4.529, 0.69, 12.618], [9.574, 1.588, 8.214], [8.637, 0.277, 10.328], [7.029, 4.103, 9.668], [8.116, 5.486, 12.057], [5.74, 4.027, 10.633], [1.025, 2.388, 5.54], [9.637, 4.157, 6.288], [4.038, 8.484, 5.75], [7.383, 0.137, 8.164], [5.687, 0.768, 6.355], [4.427, 5.526, 12.434], [4.322, 4.45, 11.217], [10.311, 6.179, 10.079], [10.448, 8.305, 8.83], [4.621, 1.01, 9.462], [8.114, 4.974, 10.494], [1.365, 6.654, 7.478], [8.922, 6.267, 7.909], [8.226, 8.045, 10.009], [2.33, 7.657, 9.768], [2.509, 8.99, 5.856], [6.88, 9.603, 11.833], [2.26, 10.498, 5.33], [3.27, 1.021, 10.316], [4.19, 7.248, 8.126], [8.236, 1.189, 9.032], [9.948, 6.637, 5.563], [6.011, 10.142, 7.497], [7.526, 5.428, 5.868], [3.799, 6.926, 9.655], [5.747, 3.474, 6.27], [6.519, 0.383, 17.925], [4.978, 2.168, 6.81], [9.594, 8.988, 12.074], [0.916, 3.933, 12.014], [4.911, 2.234, 8.453], [9.001, 5.64, 6.417], [3.576, 1.901, 17.56], [5.216, 6.1, 6.23], [1.629, 1.094, 7.754], [0.588, 2.38, 11.785], [0.963, 3.523, 7.917], [5.326, 6.906, 12.239], [9.358, 7.162, 9.21], [6.091, 0.526, 11.991], [3.308, 1.533, 11.869], [8.38, 9.332, 11.088], [3.638, 3.128, 11.785], [3.496, 5.341, 10.069], [1.788, 1.429, 12.415], [6.573, 4.87, 8.323], [2.074, 9.091, 7.408], [7.048, 1.615, 12.66], [5.855, 1.022, 10.474], [9.685, 2.079, 12.593], [4.945, 7.816, 13.497], [8.228, 2.553, 13.205], [6.244, 4.941, 6.716], [4.938, 7.596, 6.758], [1.471, 7.997, 8.403], [6.199, 8.6, 7.03], [1.042, 6.544, 5.879], [1.518, 5.007, 5.595], [0.704, 3.779, 6.315], [0.921, 5.415, 16.33], [5.442, 5.586, 19.856], [6.975, 6.596, 21.788], [10.475, 4.073, 21.598], [6.833, 4.154, 19.272], [8.725, 5.481, 22.08], [8.721, 9.36, 23.534], [4.904, 0.164, 19.969], [6.975, 4.072, 21.596], [8.693, 4.708, 19.946], [3.474, 6.596, 21.789], [2.338, 2.1, 15.322], [5.224, 5.482, 22.08], [1.723, 0.233, 22.066], [8.728, 6.921, 23.6], [8.812, 0.325, 19.892], [10.474, 1.353, 21.78], [1.67, 5.349, 20.019], [8.169, 8.105, 19.434], [1.615, 2.501, 19.779], [3.172, 9.576, 17.656], [5.222, 9.361, 23.538], [5.225, 6.92, 23.603], [8.17, 2.488, 14.805], [6.972, 9.324, 21.584], [5.223, 4.107, 23.549], [10.475, 6.598, 21.778], [5.222, 1.665, 23.594], [10.475, 9.327, 21.582], [6.975, 8.071, 23.17], [3.479, 4.954, 19.242], [2.855, 9.248, 15.019], [3.474, 9.322, 21.584], [6.993, 1.44, 16.405], [10.621, 4.154, 19.426], [9.698, 6.653, 15.637], [4.717, 7.419, 16.115], [1.723, 5.481, 22.079], [10.475, 8.069, 23.165], [1.725, 4.107, 23.551], [1.724, 1.665, 23.596], [10.211, 5.58, 17.966], [3.474, 8.07, 23.171], [3.474, 1.348, 21.778], [2.096, 4.307, 17.638], [6.418, 8.289, 15.157], [10.474, 2.814, 23.178], [6.974, 2.814, 23.176], [2.004, 10.493, 19.912], [1.324, 9.153, 16.713], [8.723, 4.107, 23.552], [2.748, 5.144, 15.135], [3.473, 4.072, 21.595], [1.816, 7.231, 16.286], [6.833, 6.033, 15.034], [5.223, 0.232, 22.064], [1.72, 6.92, 23.6], [6.974, 1.348, 21.782], [10.703, 0.936, 19.225], [3.506, 1.683, 19.503], [8.724, 1.665, 23.598], [3.589, 8.904, 19.47], [7.314, 5.687, 17.926], [8.875, 0.728, 16.473], [10.27, 3.959, 15.557], [1.723, 9.36, 23.536], [3.602, 3.578, 16.25], [8.724, 0.235, 22.065], [3.49, 6.962, 18.824], [7.24, 3.163, 17.476], [7.054, 9.748, 19.451], [3.474, 2.814, 23.174], [3.187, 7.221, 14.797], [8.08, 4.778, 15.835], [10.028, 2.576, 18.324], [4.822, 7.486, 10.772], [4.831, 3.16, 19.55], [1.037, 6.013, 11.716], [1.477, 7.2, 13.369], [9.887, 8.128, 13.99], [10.689, 9.581, 15.09], [9.448, 6.193, 12.623], [8.973, 7.32, 17.907], [0.97, 0.568, 17.395], [3.878, 0.48, 15.806], [8.035, 8.524, 14.161], [7.903, 4.12, 12.915], [10.507, 8.56, 18.01], [10.502, 1.723, 15.817], [7.198, 8.045, 16.96], [5.553, 6.807, 17.889], [6.868, 6.504, 12.164], [5.95, 10.27, 15.315], [5.504, 8.395, 19.145], [4.649, 4.892, 17.446], [5.171, 2.407, 15.6]]}, "run_times": ["melt and quench of 2 cells with the learned potential PET-MAD, 64 runs (168 atoms): 3,961 to 6,236 s each on 4 vCPUs (AMD EPYC, Intel Xeon).", "r²SCAN relaxation, 126 runs (168 atoms): 419 to 7,261 s each on 16 vCPUs (AMD EPYC, Intel Xeon).", "HSE06 single point, 4 runs (168 atoms): 572 to 2,660 s each on 16 vCPUs (AMD EPYC, Intel Xeon).", "r²SCAN relaxation, with no result as it passed its time limit: 21,604 s on 16 vCPUs (AMD EPYC)."]}